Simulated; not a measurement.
{"formula": "Ba4CaMg3", "space_group": "Pmmm", "property": "orbital make-up of the electronic states", "method": {"name": "r²SCAN, with Löwdin's projections of the states", "program": "our DFT code", "known_error": "In our tests on 61 crystals, our DFT code and VASP agreed within 0.05 eV on a centre and 1 point on a share nine times in ten, but another choice of orbitals often changes a share by 10 to 60% of itself, and typically moves a centre by 0.1 eV, or by 0.3 for an early metal's d and 0.7 for a metal's p."}, "notes": ["Our DFT code projects the states on free atoms' orbitals, made orthogonal by Löwdin's method, and our own script averages over energy, so counts and shares are approximate.", "A shell's centre is the mean energy of the middle 80% of its filled states, over all its element's atoms, and its marks are the means around their 10% and 90% points. Its count includes its share of the bonds, so a formally empty shell has one too.", "Energies are from the Fermi level, and states are counted down to −17 eV. A shell may have gaps between its marks, so its centre is a mean and needn't be a level. Weight in a distant band can pull a mark far out, and the centre too.", "Densities of states are of both spins, and are converged to about 5%, except beside narrow peaks and in dips. Those at the Fermi level are averaged over about 0.1 eV, so beside a steep edge they take in its tail.", "The rest of the states lies in shells that aren't named, such as most elements' outer s, or in no orbital, as between the atoms. Most metals' empty p shells aren't projected on, so their neighbours' counts and shares take in part of that weight.", "The empty d shells of Ba and Ca are projected on for the shares, and not for the counts.", "The d shells of Ba and Ca are wide enough to take in part of the neighbours' states, so their weight at the Fermi level can be too high.", "These states are calculated without spin–orbit coupling, which would split Ba 5p."], "structure": {"cell": {"a": 4.461, "b": 6.338, "c": 12.777}, "sites": [["Ba", "1a", 0, 0, 0], ["Ba", "1c", 0, 0, 0.5], ["Ba", "2r", 0, 0.5, 0.2664], ["Ca", "1f", 0.5, 0.5, 0], ["Mg", "1h", 0.5, 0.5, 0.5], ["Mg", "2s", 0.5, 0, 0.2421]], "relaxed_in": "r²SCAN", "starting_structure": "a calculated one from the Alexandria database"}, "values": {"filled_shells": {"Ba 5p": {"electrons_per_atom": 6.0, "centre_eV": -14.38, "lower_mark_eV": -14.6, "upper_mark_eV": -14.2}}, "states_at_the_fermi_level_per_eV_per_atom": 0.78, "mean_states_per_eV_per_atom_in_ranges_from_the_fermi_level": {"−1.5 to 0 eV": 0.74, "−0.3 to 0 eV": 0.86, "0 to 0.3 eV": 0.83, "0 to 1.5 eV": 1.08}, "shares_at_the_fermi_level_percent": {"Ba 5d": 62, "Ca 3d": 7, "the rest": 31}, "states_at_the_fermi_level_per_eV_per_atom_of_its_element": {"Ba 5d": 0.97, "Ca 3d": 0.42}}, "ground_state": {"method": "r²SCAN", "program": "our DFT code", "energy_above_hull_meV_per_atom": null, "magnetic_order": "antiferromagnetic"}, "notes_on_the_results": {"notes": ["Within 1.5 eV of the Fermi level the density of states, per eV and atom and averaged over about 0.1 eV, is highest (1.36) at the upper end of that range. Within 1.5 eV of the Fermi level it is lowest (0.32) at −1.10 eV.", "The remaining notes are on the crystal's structure and ground state.", "The spin density's absolute value adds up to 2.40 μB per formula unit, and the moments within atomic spheres, without their signs, to 0.38. Before it's relaxed, this state lies 2.6 meV per atom below the one without spin, and 2.6 on a finer k-mesh. Another pattern of the spins is too close in energy to rank, so the pattern is in doubt, and with it the bands near the Fermi level. DFT often gives a metal weak moments that the real one lacks, so this one's may not be real.", "The energy above the hull has no value, since the competing phases weren't searched for spins that no one atom holds, which could lower them too."]}, "run_times": {"this_property": ["Our DFT code, r²SCAN single point with density of states, 4 runs (16 atoms, 144 k-points, 495-point k-mesh for the density of states, spin-polarised): 4.0 to 8.4 min each on 16 vCPUs (Intel Xeon), summing to 27 min.", "Of these, the runs added for the analysis of the shells (methods run: r²SCAN) used 4.3 vCPU-hours.", "Of these, the runs added for the analysis of the Fermi level (methods run: r²SCAN) used 2.9 vCPU-hours.", "A calculation may also rest on runs that weren't added for it."]}}